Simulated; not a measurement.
{"material": "amorphous SiO₂/largely crystalline HfO₂ with an oxide layer of U", "family": "dipole layers between amorphous silica and largely crystalline hafnia", "design": {"dopant": "U", "codopant": null, "share": 50}, "added_cations_1e14_per_cm2": {"U": 7.26}, "method": "Learned potentials made this structure. NEP89 quenched the two films, and PET-MAD relaxed them, and then, with every mass set to 25 u, melted the middle of the stack at 5000 K, held it at 3200 K for 4.5 ps, cooled it to 1400 K in 9 ps and then to 100 K, and relaxed it. r²SCAN at 500 eV (PAW, Γ point, dipole correction) then relaxed it for up to 12 steps, towards 0.12 eV/Å. Atoms tagged 0 stayed where the potentials put them, and those tagged 2 moved as one body. The undoped stacks' and crystalline oxides' values were calculated beforehand in the DFT code, with the same PAW files. A threshold shift is the vacuum step of a blank, which is the same stack with a layer of HfO₂, less this stack's.", "check_against_measurements": "This method missed its check: for six elements, differences between mean shifts were 0.32 V off, where 0.25 was allowed and predicting no change gives 0.44. That supports a large change's direction, and not its size. The other quantities are unchecked. No measured shift was compared for U.", "limits": "There is no silicon channel, gate metal or fixed charge, and the layer was put at the interface by hand. The potentials have no explicit long-range electrostatics. PET-MAD's energies favour large dipoles more than r²SCAN's do, so it probably exaggerates differences between layers. The slab's free faces can set its gap. The melt's height is fixed by an assumed volume for each oxide, which the added thickness mostly repeats.", "note": "This is one small glass. Its step scatters from glass to glass by 0.6 to 1.2 V, depending on the layer, so only the mean of many is a prediction. A state's shares are as the DFT code divides it among the atoms, and another division would give other shares.", "zero_of_the_shifts": "The blank only adds HfO₂ to HfO₂, which should shift nothing, yet its vacuum step lies 0.26 ± 0.05 V from that of the stack with no layer, for an unknown cause. So the zero of these shifts is unsure by about that much, and those from the blank were mostly more negative than the measured ones.", "threshold_shift_of_all_cells_V": {"mean": -0.264, "standard_error": 0.067, "cells": 119, "mean_from_the_stack_with_no_layer": -0.005}, "r2SCAN": {"vacuum_step_hafnia_less_silica_eV": -0.209, "slab_gap_eV": 0.891, "highest_filled_state_shares": {"Si": 0.0, "O": 0.91, "Hf": 0.04, "U": 0.05}, "lowest_empty_state_shares": {"Si": 0.0, "O": 0.09, "Hf": 0.0, "U": 0.91}, "threshold_shift_V": -1.417, "largest_force_left_eV_per_angstrom": 0.062, "dopants": {"U": {"effective_coordination_number": 4.54, "oxygen_bond_angstrom": 2.012, "share_of_its_oxygens_on_Si": 0.28, "share_of_its_oxygens_on_Hf": 0.5}}, "Si_O_Si_bridges": 40, "oxygens_on_one_Si": 16, "O_O_bonds": 0}, "structure_from_the_learned_potentials": {"cell_angstrom": [10.5, 10.5, 31.0], "elements": "Si Si O O Si O O Si O Si Si Si O O O O Si Si O O O O Si O O O O O Si O Si O O O O O Si O Si O Si O O O O O O O O O Si O Si Si Si Si O Si O O O O O Si Si O O O O O O Si O O O O O O Hf O O O O O Hf O O Hf O Hf O O Hf O O O Hf Hf O Hf Hf O O Hf O O O O Hf Hf O Hf Hf Hf O O O O Hf O O O O O O O Hf O Hf Hf O O Hf O O O O Hf Hf Hf O Hf O O O O U O O U U U O U O O O U O U O O O O O O O O O O O O O O U O", "tags": "10011110111001011101001010100101101010011100011111101000111000010011101011221221211222222111112112122221121222212121111222111111212221212121112211111111111111111111111111111111", "positions_angstrom": [[6.043, 6.158, 11.786], [10.06, 7.42, 6.487], [2.42, 7.739, 7.625], [3.808, 8.079, 9.897], [3.338, 0.901, 11.878], [0.403, 3.337, 9.59], [6.482, 5.806, 10.229], [6.4, 3.985, 7.033], [8.156, 9.414, 12.75], [2.694, 1.7, 14.767], [1.821, 4.682, 14.56], [7.18, 6.887, 6.18], [9.618, 8.591, 7.538], [7.252, 8.794, 17.937], [2.889, 2.609, 8.549], [0.881, 9.344, 10.069], [9.619, 2.88, 10.48], [7.281, 4.452, 9.815], [6.654, 5.325, 6.09], [8.746, 4.341, 10.565], [2.307, 5.9, 5.829], [6.117, 7.909, 5.45], [5.037, 3.496, 11.223], [0.992, 3.598, 7.023], [4.044, 4.262, 10.213], [8.722, 7.001, 5.621], [5.534, 6.856, 18.121], [6.251, 1.048, 8.597], [8.091, 9.01, 7.903], [0.641, 4.773, 13.411], [3.432, 8.661, 8.475], [4.043, 9.928, 11.787], [2.245, 0.989, 10.677], [0.709, 1.144, 8.471], [6.404, 3.21, 10.406], [4.889, 4.062, 7.603], [5.234, 5.256, 18.064], [2.571, 5.163, 8.304], [4.986, 8.916, 6.075], [2.338, 7.921, 11.95], [1.605, 0.156, 9.435], [10.403, 7.205, 11.312], [0.806, 8.001, 5.583], [0.138, 6.085, 7.248], [6.625, 2.439, 6.452], [5.95, 0.138, 13.833], [6.838, 0.628, 11.269], [0.05, 1.026, 14.62], [6.521, 4.243, 18.033], [8.658, 1.77, 9.753], [3.822, 8.344, 11.48], [2.778, 10.134, 8.468], [0.887, 8.484, 11.462], [1.266, 2.675, 8.358], [3.678, 4.028, 8.669], [6.469, 0.862, 6.972], [6.602, 2.869, 15.302], [7.162, 0.219, 12.812], [7.45, 6.545, 12.434], [7.447, 4.266, 8.232], [7.717, 10.283, 6.916], [4.834, 8.659, 7.681], [3.55, 8.438, 5.388], [7.407, 0.689, 9.757], [1.484, 5.181, 7.078], [7.299, 7.582, 7.666], [4.425, 2.131, 11.77], [7.933, 9.673, 9.379], [10.347, 2.278, 18.62], [5.354, 0.035, 6.047], [4.97, 7.336, 12.023], [2.321, 7.546, 6.01], [0.715, 7.378, 18.236], [9.01, 7.891, 19.793], [3.556, 4.315, 25.561], [6.001, 7.81, 25.608], [7.744, 0.766, 22.071], [6.321, 6.058, 23.796], [7.438, 0.81, 24.076], [4.154, 5.075, 16.881], [3.6, 6.054, 23.6], [10.024, 9.944, 18.3], [1.735, 4.433, 18.027], [8.854, 9.557, 23.599], [7.438, 4.309, 24.082], [8.808, 7.81, 25.557], [3.554, 0.81, 25.551], [2.189, 7.807, 24.078], [5.996, 0.805, 25.601], [6.8, 0.776, 15.686], [2.855, 0.743, 21.873], [2.42, 7.713, 21.898], [3.48, 9.376, 21.226], [4.587, 4.938, 19.534], [8.802, 0.812, 25.553], [8.159, 9.617, 15.588], [3.639, 9.935, 17.263], [10.102, 6.057, 25.185], [1.726, 9.45, 20.154], [2.189, 4.309, 24.082], [4.854, 9.555, 25.18], [6.32, 2.56, 23.794], [1.074, 9.558, 23.798], [8.452, 3.209, 17.838], [8.549, 4.323, 13.508], [6.0, 4.305, 25.612], [6.957, 9.706, 20.354], [8.848, 2.563, 23.6], [4.851, 6.056, 25.188], [2.186, 0.81, 24.081], [3.599, 2.566, 23.602], [8.616, 6.266, 21.383], [7.441, 7.807, 24.082], [0.837, 7.564, 20.349], [1.07, 6.057, 23.791], [2.207, 2.498, 19.972], [2.427, 6.305, 19.735], [9.609, 4.688, 18.725], [8.777, 2.36, 21.489], [8.806, 4.315, 25.558], [3.602, 9.555, 23.596], [1.069, 2.558, 23.791], [0.015, 3.28, 21.212], [7.54, 7.841, 22.035], [2.413, 4.385, 21.841], [2.264, 0.655, 18.139], [8.719, 9.449, 21.494], [4.866, 7.711, 21.123], [10.101, 9.557, 25.187], [2.313, 6.398, 17.404], [0.751, 7.805, 25.608], [0.745, 0.81, 25.61], [4.851, 2.558, 25.187], [0.44, 9.474, 12.651], [0.749, 4.306, 25.608], [7.819, 4.246, 21.91], [3.558, 7.808, 25.55], [3.612, 2.652, 21.473], [10.1, 2.558, 25.185], [3.724, 5.926, 21.361], [1.514, 5.734, 15.72], [6.281, 3.996, 20.377], [6.325, 9.556, 23.788], [8.848, 6.06, 23.6], [0.021, 5.808, 20.909], [10.194, 8.149, 21.902], [9.327, 8.322, 17.546], [3.22, 8.063, 16.933], [7.856, 2.735, 19.769], [9.611, 9.453, 14.228], [0.842, 4.196, 19.671], [6.231, 8.174, 19.496], [2.744, 0.445, 15.716], [0.904, 0.782, 19.44], [3.334, 4.909, 14.054], [1.674, 3.038, 14.923], [8.776, 6.794, 16.809], [5.166, 4.195, 14.899], [4.139, 2.493, 14.921], [9.416, 5.888, 12.614], [8.154, 1.231, 13.699], [2.548, 1.199, 13.23], [4.986, 4.418, 21.911], [9.623, 7.202, 13.981], [5.377, 0.096, 16.772], [7.052, 6.007, 20.161], [6.11, 5.728, 14.892], [9.983, 0.604, 20.916], [5.465, 4.658, 12.332], [10.005, 2.492, 11.989], [8.019, 1.468, 17.086], [9.449, 3.439, 15.913], [0.186, 8.957, 15.727], [4.293, 9.524, 19.346], [9.745, 2.706, 14.148], [5.218, 2.283, 20.492]]}, "structure_after_r2SCAN": {"cell_angstrom": [10.5, 10.5, 31.0], "elements": "Si Si O O Si O O Si O Si Si Si O O O O Si Si O O O O Si O O O O O Si O Si O O O O O Si O Si O Si O O O O O O O O O Si O Si Si Si Si O Si O O O O O Si Si O O O O O O Si O O O O O O Hf O O O O O Hf O O Hf O Hf O O Hf O O O Hf Hf O Hf Hf O O Hf O O O O Hf Hf O Hf Hf Hf O O O O Hf O O O O O O O Hf O Hf Hf O O Hf O O O O Hf Hf Hf O Hf O O O O U O O U U U O U O O O U O U O O O O O O O O O O O O O O U O", "tags": "10011110111001011101001010100101101010011100011111101000111000010011101011221221211222222111112112122221121222212121111222111111212221212121112211111111111111111111111111111111", "positions_angstrom": [[5.933, 6.119, 11.823], [10.06, 7.42, 6.487], [2.42, 7.739, 7.625], [3.773, 8.084, 9.907], [3.256, 0.876, 11.93], [0.376, 3.331, 9.581], [6.423, 5.777, 10.266], [6.4, 3.985, 7.033], [7.926, 9.369, 12.779], [2.491, 1.694, 14.823], [1.638, 4.689, 14.571], [7.18, 6.887, 6.18], [9.618, 8.591, 7.538], [6.888, 8.77, 17.987], [2.889, 2.609, 8.549], [0.827, 9.34, 10.05], [9.598, 2.874, 10.478], [7.223, 4.432, 9.821], [6.654, 5.325, 6.09], [8.701, 4.324, 10.544], [2.307, 5.9, 5.829], [6.117, 7.909, 5.45], [4.977, 3.459, 11.242], [0.992, 3.598, 7.023], [4.017, 4.251, 10.217], [8.722, 7.001, 5.621], [5.182, 6.824, 18.154], [6.251, 1.048, 8.597], [8.091, 9.01, 7.903], [0.439, 4.801, 13.428], [3.432, 8.661, 8.475], [3.919, 9.879, 11.849], [2.198, 0.97, 10.695], [0.709, 1.144, 8.471], [6.352, 3.191, 10.416], [4.889, 4.062, 7.603], [4.923, 5.217, 18.089], [2.571, 5.163, 8.304], [4.986, 8.916, 6.075], [2.191, 7.886, 11.908], [1.587, 0.141, 9.437], [10.241, 7.203, 11.268], [0.806, 8.001, 5.583], [0.138, 6.085, 7.248], [6.625, 2.439, 6.452], [5.777, 0.235, 13.781], [6.726, 0.599, 11.222], [-0.135, 0.979, 14.641], [6.218, 4.211, 18.024], [8.636, 1.751, 9.775], [3.696, 8.303, 11.498], [2.778, 10.134, 8.468], [0.743, 8.484, 11.447], [1.266, 2.675, 8.358], [3.678, 4.028, 8.669], [6.469, 0.862, 6.972], [6.427, 2.862, 15.222], [7.004, 0.226, 12.779], [7.322, 6.557, 12.486], [7.447, 4.266, 8.232], [7.717, 10.283, 6.916], [4.834, 8.659, 7.681], [3.55, 8.438, 5.388], [7.386, 0.673, 9.757], [1.484, 5.181, 7.078], [7.299, 7.582, 7.666], [4.35, 2.101, 11.787], [7.93, 9.664, 9.378], [10.039, 2.178, 18.621], [5.354, 0.035, 6.047], [4.819, 7.261, 12.042], [2.321, 7.546, 6.01], [0.362, 7.326, 18.264], [8.655, 7.929, 19.823], [3.163, 4.245, 25.601], [5.608, 7.739, 25.648], [7.375, 0.72, 22.097], [5.928, 5.987, 23.836], [7.045, 0.739, 24.116], [3.888, 5.041, 16.863], [3.207, 5.984, 23.64], [9.716, 9.97, 18.356], [1.462, 4.405, 17.99], [8.462, 9.487, 23.639], [7.045, 4.238, 24.122], [8.416, 7.74, 25.597], [3.162, 0.74, 25.591], [1.796, 7.736, 24.118], [5.603, 0.735, 25.641], [6.489, 0.77, 15.706], [2.464, 0.685, 21.844], [2.03, 7.635, 21.934], [3.113, 9.296, 21.272], [4.26, 4.893, 19.547], [8.409, 0.741, 25.593], [7.928, 9.674, 15.565], [3.337, 9.911, 17.329], [9.71, 5.987, 25.225], [1.365, 9.354, 20.197], [1.796, 4.238, 24.122], [4.461, 9.485, 25.22], [5.927, 2.489, 23.834], [0.682, 9.488, 23.838], [8.126, 3.151, 17.894], [8.39, 4.325, 13.405], [5.607, 4.234, 25.652], [6.578, 9.657, 20.406], [8.455, 2.492, 23.64], [4.459, 5.986, 25.228], [1.793, 0.739, 24.12], [3.206, 2.495, 23.642], [8.269, 6.208, 21.483], [7.048, 7.737, 24.122], [0.457, 7.487, 20.401], [0.677, 5.987, 23.831], [1.956, 2.49, 19.929], [2.058, 6.227, 19.763], [9.36, 4.611, 18.579], [8.443, 2.307, 21.549], [8.414, 4.245, 25.598], [3.209, 9.485, 23.636], [0.676, 2.488, 23.831], [-0.285, 3.091, 21.134], [7.137, 7.788, 22.055], [2.056, 4.321, 21.866], [1.906, 0.549, 18.236], [8.334, 9.396, 21.549], [4.488, 7.651, 21.175], [9.708, 9.487, 25.227], [1.987, 6.4, 17.46], [0.358, 7.735, 25.648], [0.352, 0.739, 25.649], [4.458, 2.488, 25.227], [0.254, 9.464, 12.625], [0.356, 4.235, 25.648], [7.465, 4.175, 21.951], [3.165, 7.738, 25.59], [3.274, 2.6, 21.51], [9.707, 2.488, 25.225], [3.36, 5.87, 21.423], [1.305, 5.735, 15.718], [5.932, 3.938, 20.417], [5.932, 9.486, 23.828], [8.455, 5.989, 23.639], [-0.397, 5.698, 20.848], [9.767, 7.977, 21.96], [8.988, 8.37, 17.598], [2.885, 8.066, 16.959], [7.548, 2.716, 19.8], [9.41, 9.446, 14.231], [0.546, 4.138, 19.626], [5.914, 8.092, 19.57], [2.428, 0.461, 15.796], [0.593, 0.748, 19.571], [3.132, 4.866, 14.008], [1.441, 3.031, 14.897], [8.464, 6.873, 16.793], [4.958, 4.192, 14.946], [3.921, 2.474, 15.067], [9.286, 5.866, 12.571], [8.052, 1.244, 13.568], [2.456, 1.19, 13.275], [4.639, 4.367, 21.941], [9.544, 7.202, 13.896], [5.059, 0.077, 16.755], [6.754, 5.948, 20.184], [5.919, 5.707, 14.92], [9.624, 0.515, 20.99], [5.377, 4.615, 12.366], [9.989, 2.525, 11.993], [7.687, 1.433, 17.108], [9.208, 3.355, 15.872], [-0.096, 8.9, 15.734], [3.964, 9.435, 19.38], [9.588, 2.672, 14.142], [4.886, 2.228, 20.526]]}, "run_times": ["melt and quench of 2 cells with the learned potential PET-MAD, 64 runs (176 atoms): 2,322 to 5,152 s each on 4 vCPUs (AMD EPYC, Intel Xeon).", "r²SCAN relaxation, 127 runs (176 atoms): 468 to 9,899 s each on 16 vCPUs (AMD EPYC, Intel Xeon).", "HSE06 single point, 4 runs (176 atoms): 691 to 1,403 s each on 16 vCPUs (AMD EPYC, Intel Xeon)."]}